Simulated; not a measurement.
{"formula": "KAg2PS4", "space_group": "I-42m", "property": "the band gap in LAK, TASK, mTASK or HLE17, semilocal stand-ins for a hybrid", "method": {"name": "a meta-GGA made for gaps, starting from the crystal as relaxed in r²SCAN", "program": "VASP 6.6.1", "settings": {"functional": "mTASK"}, "run_in": "mTASK", "in_general": "Each meta-GGA is self-consistent on the ground state's structure and magnetic order, without spin–orbit coupling. In our tests against measured gaps, mean errors for s–p semiconductors and wide-gap insulators were: TASK +0.1 and −0.5 eV, mTASK +0.4 and +0.5, LAK −0.2 and −2.4, HLE17 −0.3 and −1.7, and r²SCAN −0.6 and −2.5. All were low for oxides with empty d shells, and TASK averaged −0.7 in oxides and fluorides. VASP gives the levels, and our own scripts find the band edges. Any check in GPAW calls Libxc through a wrapper of our own for LAK and HLE17, and makes some of its PAW files afresh."}, "values": {"band_gap_in_mTASK_in_eV": 2.69, "excess_of_the_least_direct_gap_over_the_band_gap_in_mTASK_in_eV": 0.27}, "structure": {"cell": {"a": 6.632, "c": 8.247}, "sites": [["K", "2a", 0, 0, 0], ["Ag", "4d", 0, 0.5, 0.25], ["P", "2b", 0, 0, 0.5], ["S", "8i", 0.1813, 0.1813, 0.3601]], "relaxed_in": "r²SCAN", "starting_structure": "a measured one from the Crystallography Open Database"}, "notes_on_the_results": {"notes": ["Band gap in mTASK, by VASP, on the structure that r²SCAN gave: 2.69 eV, indirect, from the zone-boundary point k = (0, 0, 1) to Γ. The least direct gap is 2.96 eV, at the zone-boundary point k = (0, 0, 1). Here k is in the reciprocal axes of the conventional cell.", "Band gap in r²SCAN itself, by our DFT code in the ground state: 1.61 eV, indirect, from the zone-boundary point k = (0, 0, 1) to Γ."]}, "run_times": {"this_calculation": ["VASP, mTASK ground state and band-edge search (8 atoms, 75 k-points): 2.6 min on 16 vCPUs (AMD EPYC)."]}}